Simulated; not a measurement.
{"formula": "Ti2AlC", "space_group": "P6_3/mmc", "property": "the elastic constants, and the bulk, shear and Young's moduli", "method": {"name": "small strains, starting from the crystal as relaxed in vdW-DF2", "program": "VASP 6.6.1", "run_in": "vdW-DF2", "as_run": ["VASP strained the relaxed crystal, in vdW-DF2."], "in_general": "The cell is strained slightly along each independent direction, its atoms are relaxed, and the elastic constants are read from the stresses, in the ground state's own method and magnetic order. The moduli are Hill's means for a dense polycrystal at 0 K. They say how a perfect crystal gives at first, and nothing of when it yields or breaks. Our DFT code, VASP or ABINIT gives the forces and stresses, and our own scripts fit the constants to them. Outside our DFT code they also relax the atoms, and they correct VASP's stress for its cutoff."}, "notes": ["VASP strained the relaxed crystal, in vdW-DF2."], "values": {"bulk_modulus_in_GPa": 123, "shear_modulus_in_GPa": 102, "Young's_modulus_in_GPa": 240}, "structure": {"cell": {"a": 3.118, "c": 13.81}, "sites": [["Ti", "4f", "1/3", "2/3", 0.5843], ["Al", "2c", "1/3", "2/3", 0.25], ["C", "2a", 0, 0, 0]], "relaxed_in": "vdW-DF2", "starting_structure": "a calculated one from the Materials Project"}, "notes_on_the_results": {"notes": ["Elastic constants in GPa (atoms relaxed under strains of about 2%, x along a and y in the plane of a and b): C₁₁ = 268, C₁₂ = 53.4, C₁₃ = 54.9, C₃₃ = 248, C₄₄ = 98.2.", "A polycrystal, by Hill's mean: bulk modulus 123 GPa, shear modulus 102 GPa, Young's modulus 240 GPa, Poisson's ratio 0.18."]}, "run_times": {"this_calculation": ["The learned potential PET-OMat, finite-difference Hessian to precondition DFT's relaxation, 4 runs (8 atoms): 6 s each on 4 vCPUs (AMD EPYC), summing to 24 s.", "VASP, vdW-DF2 relaxation in a fixed cell for the elastic constants, 4 runs (8 atoms, 2,420 k-points, 3 steps): 6.2 to 34 min each on 16 vCPUs, summing to 68 min.", "Together these used 18 vCPU-hours."]}}